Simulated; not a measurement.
{"formula": "La3Cu3Bi4", "space_group": "I-43d", "property": "shifts of the vibrations at Γ with pressure", "method": {"name": "harmonic modes at Γ, from force constants by displacements in r²SCAN+rVV10, in cells with 2% less and more volume, with the shape and atoms relaxed", "program": "The DFT code, with our own scripts for the modes and their slopes", "known_error": "In our tests on 14 insulators without moments, half of 62 measured slopes, all under 10 cm⁻¹ per GPa, were met within 0.4, and nine in ten within 1.1."}, "notes": ["A Grüneisen parameter is −d ln ν/d ln V, and a slope is that times the frequency over the bulk modulus, both at zero pressure and 0 K.", "In our tests, two codes' Grüneisen parameters differed by up to 0.15 for lines above 170 cm⁻¹, and mostly by up to 0.4 for those from 90 to 150, and none under 90 was compared. For a line near 90 cm⁻¹ that pressure softens fast, they were −5.9 and −4.4.", "Polar modes are taken at their transverse frequencies.", "The vibrations are calculated without spin–orbit coupling, which can shift them with such heavy atoms.", "The remaining notes are on the crystal's structure and ground state.", "The ground state's band edges weren't searched for again with spin–orbit coupling, so its gap with that may be too wide. The ground state's two gaps alone don't show whether spin–orbit coupling has inverted the bands.", "With spin–orbit coupling a gap in r²SCAN+rVV10 is usually too narrow, unless the bands are inverted, so it needn't be nearer the real one than the gap without."], "caution": "The crystal's structure or ground state is in some doubt; see the notes after the results.", "structure": {"cell": {"a": 10.024}, "sites": [["La", "12a", 0.375, 0, 0.25], ["Cu", "12b", 0.875, 0, 0.25], ["Bi", "16c", 0.0805, 0.0805, 0.0805]], "relaxed_in": "r²SCAN+rVV10", "starting_structure": "a calculated one from the Materials Project"}, "values": {"highest_mode_slope_cm-1_per_GPa": 4.6, "highest_mode_gruneisen_parameter": 2.0, "least_gruneisen_parameter_of_modes_from_50_cm-1": 1.1, "modes": [{"frequency_cm-1": 62, "symmetry": "A2", "allowed_in": "neither Raman nor infrared", "gruneisen_parameter": 1.1, "slope_cm-1_per_GPa": 1.0, "kinetic_energy_and_motion": "Bi 54%, La 39%"}, {"frequency_cm-1": 70, "symmetry": "T2", "allowed_in": "Raman and infrared", "gruneisen_parameter": 1.4, "slope_cm-1_per_GPa": 1.4, "kinetic_energy_and_motion": "Bi 58%, Cu 22%, La 19%"}, {"frequency_cm-1": 72, "symmetry": "T1", "allowed_in": "neither Raman nor infrared", "gruneisen_parameter": 1.2, "slope_cm-1_per_GPa": 1.2, "kinetic_energy_and_motion": "Bi 77%, La 22%"}, {"frequency_cm-1": 74, "symmetry": "E", "allowed_in": "Raman", "gruneisen_parameter": 1.9, "slope_cm-1_per_GPa": 2.0, "kinetic_energy_and_motion": "La 51%, Bi 40%"}, {"frequency_cm-1": 76, "symmetry": "A1", "allowed_in": "Raman", "gruneisen_parameter": 1.7, "slope_cm-1_per_GPa": 1.8, "kinetic_energy_and_motion": "Bi 100%"}, {"frequency_cm-1": 78, "symmetry": "T2", "allowed_in": "Raman and infrared", "gruneisen_parameter": 1.2, "slope_cm-1_per_GPa": 1.4, "kinetic_energy_and_motion": "Bi 89%"}, {"frequency_cm-1": 79, "symmetry": "T1", "allowed_in": "neither Raman nor infrared", "gruneisen_parameter": 1.2, "slope_cm-1_per_GPa": 1.4, "kinetic_energy_and_motion": "Bi 55%, La 24%, Cu 21%"}, {"frequency_cm-1": 79, "symmetry": "T1", "allowed_in": "neither Raman nor infrared", "gruneisen_parameter": 1.6, "slope_cm-1_per_GPa": 1.9, "kinetic_energy_and_motion": "Bi 76%"}, {"frequency_cm-1": 80, "symmetry": "E", "allowed_in": "Raman", "gruneisen_parameter": 1.7, "slope_cm-1_per_GPa": 1.9, "kinetic_energy_and_motion": "Bi 67%, La 20%"}, {"frequency_cm-1": 92, "symmetry": "T2", "allowed_in": "Raman and infrared", "gruneisen_parameter": 2.6, "slope_cm-1_per_GPa": 3.3, "kinetic_energy_and_motion": "La 82%, Bi 16%"}, {"frequency_cm-1": 100, "symmetry": "T2", "allowed_in": "Raman and infrared", "gruneisen_parameter": 1.9, "slope_cm-1_per_GPa": 2.7, "kinetic_energy_and_motion": "La 50%, Cu 35%"}, {"frequency_cm-1": 102, "symmetry": "T1", "allowed_in": "neither Raman nor infrared", "gruneisen_parameter": 1.7, "slope_cm-1_per_GPa": 2.5, "kinetic_energy_and_motion": "Bi 43%, La 34%, Cu 23%"}, {"frequency_cm-1": 111, "symmetry": "E", "allowed_in": "Raman", "gruneisen_parameter": 2.2, "slope_cm-1_per_GPa": 3.5, "kinetic_energy_and_motion": "Bi 72%, La 28%"}, {"frequency_cm-1": 114, "symmetry": "A2", "allowed_in": "neither Raman nor infrared", "gruneisen_parameter": 2.4, "slope_cm-1_per_GPa": 3.9, "kinetic_energy_and_motion": "La 55%, Bi 44%"}, {"frequency_cm-1": 119, "symmetry": "T2", "allowed_in": "Raman and infrared", "gruneisen_parameter": 2.0, "slope_cm-1_per_GPa": 3.3, "kinetic_energy_and_motion": "La 67%, Bi 33%"}, {"frequency_cm-1": 132, "symmetry": "T1", "allowed_in": "neither Raman nor infrared", "gruneisen_parameter": 2.0, "slope_cm-1_per_GPa": 3.7, "kinetic_energy_and_motion": "La 60%, Bi 24%, Cu 16%"}, {"frequency_cm-1": 133, "symmetry": "T1", "allowed_in": "neither Raman nor infrared", "gruneisen_parameter": 1.8, "slope_cm-1_per_GPa": 3.3, "kinetic_energy_and_motion": "Cu 70%, La 19%; stretches Cu–Bi"}, {"frequency_cm-1": 138, "symmetry": "T2", "allowed_in": "Raman and infrared", "gruneisen_parameter": 1.7, "slope_cm-1_per_GPa": 3.4, "kinetic_energy_and_motion": "Cu 80%; stretches Cu–Bi"}, {"frequency_cm-1": 143, "symmetry": "T1", "allowed_in": "neither Raman nor infrared", "gruneisen_parameter": 2.0, "slope_cm-1_per_GPa": 4.2, "kinetic_energy_and_motion": "Cu 58%, La 28%; stretches Cu–Bi"}, {"frequency_cm-1": 145, "symmetry": "T2", "allowed_in": "Raman and infrared", "gruneisen_parameter": 1.9, "slope_cm-1_per_GPa": 4.0, "kinetic_energy_and_motion": "Cu 61%, La 32%; stretches Cu–Bi"}, {"frequency_cm-1": 153, "symmetry": "A2", "allowed_in": "neither Raman nor infrared", "gruneisen_parameter": 1.9, "slope_cm-1_per_GPa": 4.1, "kinetic_energy_and_motion": "Cu 93%; stretches Cu–Bi"}, {"frequency_cm-1": 161, "symmetry": "E", "allowed_in": "Raman", "gruneisen_parameter": 2.0, "slope_cm-1_per_GPa": 4.7, "kinetic_energy_and_motion": "Cu 78%, Bi 21%; stretches Cu–Bi"}, {"frequency_cm-1": 162, "symmetry": "T2", "allowed_in": "Raman and infrared", "gruneisen_parameter": 2.0, "slope_cm-1_per_GPa": 4.6, "kinetic_energy_and_motion": "Cu 75%; stretches Cu–Bi"}], "bulk_modulus_GPa": 70}, "ground_state": {"method": "r²SCAN+rVV10", "program": "dft", "energy_above_hull_meV_per_atom": 8, "magnetic_order": "none"}, "notes_on_the_results": {"notes": ["A separate calculation of its harmonic spectrum, by frozen waves, found no imaginary mode at its own wavevectors.", "The remaining notes are on the crystal's structure and ground state.", "In r²SCAN+rVV10, a gap as narrow as this crystal's is often half the real one, or less."]}, "run_times": {"this_property": ["r²SCAN+rVV10 relaxation in a fixed cell, 3 runs (20 atoms, 5×5×5 k-mesh): from 18 s (1 step) to 31 s (3 steps) on 16 vCPUs (AMD EPYC), summing to 72 s.", "r²SCAN+rVV10 finite-difference Γ-point phonons with their ground state, 3 runs (20 atoms, 5×5×5 k-mesh): 4.2 to 4.7 min each on 16 vCPUs (AMD EPYC), summing to 14 min.", "Together these used 4.0 vCPU-hours."]}}